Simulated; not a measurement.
{"formula": "Au8GeSb2", "space_group": "C2/m", "property": "Mössbauer parameters", "of": {"nucleus": "121Sb"}, "method": {"name": "r²SCAN", "program": "dft", "known_error": "In our tests its isomer shifts missed 16 measured ones by 0.5 mm/s on average, and its quadrupole couplings missed 83 measured ones of various elements, three of them Sb's, by 10% in the median."}, "notes": ["The parameters are for atoms at rest. Velocities are for the γ ray of 37.13 keV. The coupling is eQVzz, for the ground level's tabulated quadrupole moment Q of −543 mb (Stone, IAEA, INDC(NDS)-0833, 2021).", "The isomer shift is against InSb, from the density at the nucleus by a straight line that is fitted to the measured shifts of 16 sites. In our tests that line put InSb itself at +0.47 mm/s, and not at zero. How well it ranks similar crystals hasn't been tested.", "Spin–orbit coupling is left out, which can move the gradients at and beside Au and Sb. In our tests it moved some heavy elements' by next to nothing, and Bi's in Bi₂Se₃ by over half."], "caution": "Some of these results are doubtful; see the notes after them.", "structure": {"cell": {"a": 18.979, "b": 4.046, "c": 5.789, "beta": 95.73}, "sites": [["Au", "4i", 0.0757, 0, 0.4139], ["Au", "4i", 0.1348, 0, 0.8918], ["Au", "4i", 0.2652, 0, 0.1864], ["Au", "4i", 0.4656, 0, 0.2603], ["Ge", "2a", 0, 0, 0], ["Sb", "4i", 0.3231, 0, 0.638]], "relaxed_in": "r²SCAN", "starting_structure": "a calculated one from the Alexandria database"}, "values": {"sites": {"Sb": {"isomer_shift_mm_per_s": -3.54, "quadrupole_coupling_mm_per_s": -1.4, "Vzz_1e21_V_per_m2": 3.2, "asymmetry": 0.68, "Vzz_axis": "at 78° to its shortest bond (to Au)"}}}, "ground_state": {"method": "r²SCAN", "program": "dft", "energy_above_hull_meV_per_atom": 91, "magnetic_order": "none"}, "notes_on_the_results": {"notes": ["At Sb, a coarser mesh of k-points changes the quadrupole coupling by 0.17 mm/s.", "By Löwdin's projections, Sb's valence shell holds 1.90 s and 3.33 p electrons, of which the p orbital along the axis of Vzz holds 1.11 electrons, and the two across it 1.11 each on average. These counts move charge from anions to cations, so they compare only between sites with like neighbours, and to about 0.03 electron. In our tests an imbalance of under 0.2 electron followed the gradient poorly. In a few test crystals an s electron was worth about −19 mm/s of shift, and a p electron +1."]}, "run_times": {"this_property": ["r²SCAN single point with electric field gradients, 2 runs (11 atoms): 21 s (450 k-points) and 45 s (972 k-points) on 16 vCPUs (Intel Xeon).", "r²SCAN single point (11 atoms, 392 k-points): 28 s on 16 vCPUs (Intel Xeon).", "Together these used 25 vCPU-minutes."]}}